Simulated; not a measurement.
{"step": "N2H4* → NH2NH* + H*", "covered_by": "(EtCp)*, 4 in the cell, or 2.3 a nm²", "abbreviations": {"EtCp": "ethylcyclopentadienyl, C7H9"}, "face": "Mo(110)", "about": "Part of a network of reactions for the thermal atomic layer deposition of Mo on itself. The slab was cut from the crystal at rev-vdW-DF2's lattice (a = 3.149 Å), and is 6.7 Å thick, with its lowest 50% of atoms held. In rev-vdW-DF2's tests of this slab with Cl, CO and an adatom, a finer k-mesh than the energies' moved an energy of adsorption by up to 0.03 eV (1.5%), a wider cell (where the site was the same) by 0.02 eV (0.8%), and more held layers by 0.02 eV (0.9%), where the percentages are of those energies' mean size. ", "method": "Plane-wave PAW DFT in our DFT code. rev-vdW-DF2 made the structures and vibrations, from starts that learned potentials proposed, and r²SCAN+rVV10, optB88-vdW and RPBE are single points on those structures. optB88-vdW is close kin to rev-vdW-DF2, so their agreement shows little. RPBE has no dispersion, so it binds large fragments too weakly, to the slab and to each other. A star marks what is adsorbed. Energies are electronic, with no zero-point energy unless they say so. PET-MAD ran with D3 dispersion. The slab is Mo100, with its lowest 50 atoms held, in a cell of 1.75 nm² by 25 Å, with a dipole correction. Its k-mesh is 2×2 shifted for structures and 3×3 for energies, which are extrapolated from a Gaussian smearing of 0.2 eV. Each energy had a search for lower electronic states. rev-vdW-DF2's also tested for a magnet, and the other methods have spin only where it found one. In a bond or a structure the slab's atoms are marked (s) and the layer's (l), and z is from the slab's highest atom under the layer alone. Atoms count as bonded within 1.22 times the sum of their covalent radii plus 0.1 Å, and hollows of different stacking aren't told apart. Wavenumbers are with the slab held still, so by the reduced mass the stretch of a bond to one of its atoms is too low, by up to about half where that atom is much the lighter. The layer is held still too, so the stretch of a heavy atom's bond to one of its light atoms can be several times too low. The layer's copies are spectators, and whatever the equation names is added to them. Every structure has that same count, which stay whole on the slab but are arranged anew, and its energy is taken against the layer alone, as its own search arranged it, which needn't be the lowest way. What is added can squeeze the spectators into the rest of a small cell, which can cost more than on a wide face at this coverage. Only a metal atom that is added, bare or in a complex, may bond to spectators, and not if one of its ligands is their like. Any other bond to one counts as another species, and so as another step. Whether such a layer would form, or last at a process's temperature, isn't tested here. Each reactant and product is at its lowest found, in a cell of its own with the whole layer.", "the_layer_alone_in_rev-vdW-DF2": {"copies_by_their_bonds": {"C to 1 Mo; C to 2 Mo (×4)": 3, "C to 1 Mo (×2); C to 2 Mo; C to 3 Mo (×2)": 1}}, "search": "The learned potential PET-MAD began 18 scans and 40 guesses with the bonds half made, tried tops in 64 further arrangements of the spectators, and refined the lowest. DFT tried 3 of its lowest paths, and a lower one may exist. Moves between sites, of the spectators too, are taken to be faster than the step.", "known_errors": ["Against 15 barriers of small molecules on Ru, Rh, Ir and NiAl, derived from measurements (three are those of functionals that match molecular beams, one of them RPBE), the mean absolute error was 0.41 eV (46% of the mean size) in rev-vdW-DF2, 0.50 (55%) in r²SCAN+rVV10, 0.35 (39%) in optB88-vdW and 0.16 (18%) in RPBE. On average rev-vdW-DF2 put the 7 from the gas 0.56 eV (77%) too low, the 5 splittings on the surface 0.29 eV (31%) too low and the 3 recombinations 0.28 eV (22%) too high. In rev-vdW-DF2, 29 differences between them of over 0.2 eV (0.87 on average) were 58% off, and 86% had the right sign. So rev-vdW-DF2 missed our pass mark (0.2 eV and 25%, with differences under 50% off and 85% right in sign). RPBE met it. Trends between faces are barely tested. No measured case had a halogen, a precursor or a large ligand, or was on Mo or a silicide.", "That check is of clean faces. Among spectators only two values were checked, water's binding among O on Ru and CO's barrier to burning among O on Rh (with 0.44 of a layer, against the measured 0.5), and the mean absolute error was 0.18 eV (20% of the mean size) in rev-vdW-DF2, 0.33 (37%) in r²SCAN+rVV10, 0.18 (21%) in optB88-vdW and 0.27 (30%) in RPBE. These are too few for a pass.", "A lower arrangement may exist. A fragment that is no step's reactant has seldom had such a start.", "Of 161 random states and tops on covered faces, a search twice as long from another seed found one lower by over 0.1 eV for 29 (18%), by 1.12 eV at most, and only a higher one for 25. It found one for 1 of the 2 that had none.", "In 14 random cases with no spin in the narrower cells, VASP's r²SCAN+rVV10 gave the saddles' heights over their two ends within 0.008 eV of this program's on average (1.0% of their mean size), and 0.04 eV at worst."], "outcome": "The top is a saddle that was converged on DFT's forces, with a negative curvature along its mode. DFT relaxations from its two sides gave the structures before and after it. Those could stop at 0.05 eV/Å, so either may be a shelf and no true minimum.", "top_above_the_reactants_eV": {"covered": {"rev-vdW-DF2": 0.47, "r²SCAN+rVV10": 0.47, "optB88-vdW": 0.52, "RPBE": 0.85, "range": "0.38 eV, 66% of their mean size (0.05 eV without RPBE)"}, "clean": {"rev-vdW-DF2": 0.58, "r²SCAN+rVV10": 0.59, "optB88-vdW": 0.63, "RPBE": 0.69}}, "top_above_the_free_molecule_eV": {"covered": {"rev-vdW-DF2": -0.51, "r²SCAN+rVV10": -0.65, "optB88-vdW": -0.44, "RPBE": 0.83, "range": "1.48 eV, 244% of their mean size (0.21 eV without RPBE)", "signs": "differ, but only by RPBE's"}, "clean": {"rev-vdW-DF2": -1.15, "r²SCAN+rVV10": -1.29, "optB88-vdW": -1.09, "RPBE": -0.22}}, "top_above_the_products_eV": {"covered": {"rev-vdW-DF2": 1.76, "r²SCAN+rVV10": 1.91, "optB88-vdW": 1.79, "RPBE": 1.44, "range": "0.47 eV, 27% of their mean size (0.15 eV without RPBE)"}, "clean": {"rev-vdW-DF2": 1.83, "r²SCAN+rVV10": 1.93, "optB88-vdW": 1.87, "RPBE": 1.81}}, "reaction_energy_eV": {"covered": {"rev-vdW-DF2": -1.28, "r²SCAN+rVV10": -1.43, "optB88-vdW": -1.27, "RPBE": -0.59, "range": "0.84 eV, 74% of their mean size (0.16 eV without RPBE)", "signs": "agree"}, "clean": {"rev-vdW-DF2": -1.25, "r²SCAN+rVV10": -1.34, "optB88-vdW": -1.24, "RPBE": -1.12}}, "rise_of_the_top_from_the_clean_face_eV": {"rev-vdW-DF2": 0.65, "r²SCAN+rVV10": 0.63, "optB88-vdW": 0.65, "RPBE": 1.05, "range": "0.42 eV, 56% of their mean size (0.02 eV without RPBE)", "signs": "agree"}, "rates": {"about": "By transition-state theory, at kT/h over the highest in free energy of the top and the two sides, with no tunnelling, diffusion or count of equivalent paths. Where two fragments meet, a constant is per site, and is to be multiplied by both coverages. The adsorbate's atoms vibrate harmonically on a rigid slab, with imaginary modes and those under 50 cm⁻¹ raised to that, which understates the entropy of what is loosely bound. They leave out the layer's own vibrations and the entropy of its arrangements.", "°C": [200, 300, 400], "forward": {"rev-vdW-DF2_zero_point_change_to_the_top_eV": -0.16, "rev-vdW-DF2_prefactor_over_the_top_at_300_°C_per_s": "5.8e+12", "log10_rate_constant_per_s": {"rev-vdW-DF2": [9.4, 10.0, 10.5], "r²SCAN+rVV10": [9.4, 10.0, 10.5], "optB88-vdW": [8.9, 9.6, 10.1], "RPBE": [5.4, 6.7, 7.7], "range": [4.0, 3.3, 2.8], "range_without_RPBE": [0.5, 0.4, 0.4]}}, "backward": {"rev-vdW-DF2_zero_point_change_to_the_top_eV": -0.02, "rev-vdW-DF2_prefactor_over_the_top_at_300_°C_per_s": "1.7e+13", "log10_rate_constant_per_s": {"rev-vdW-DF2": [-5.3, -2.0, 0.3], "r²SCAN+rVV10": [-6.9, -3.3, -0.8], "optB88-vdW": [-5.7, -2.3, 0.0], "RPBE": [-1.9, 0.8, 2.7], "range": [5.0, 4.1, 3.5], "range_without_RPBE": [1.6, 1.3, 1.1]}}, "from_the_gas": {"about": "Of an ideal gas that is trapped at every collision, and then either leaves or takes this step, on 15 sites a nm². It assumes a free way to where the path begins, which may be a ready hole in the layer, so the real chance may be orders of magnitude lower.", "collisions_per_site_and_s_at_10_Pa": [14000.0, 13000.0, 12000.0], "log10_chance_per_collision_if_the_way_in_is_free": {"rev-vdW-DF2": [0.0, -0.1, -0.3], "r²SCAN+rVV10": [0.0, 0.0, 0.0], "optB88-vdW": [0.0, -0.2, -0.6], "RPBE": [-12.4, -11.0, -9.9], "range": [12.4, 11.0, 9.9], "range_without_RPBE": [0.0, 0.2, 0.6]}}}, "in_rev-vdW-DF2": {"apart": {"N2H4*": "N to 1 Mo (×2)", "H*": "H to 3 Mo", "NH2NH*": "N to 2 Mo; N to 1 Mo"}, "along_the_path": {"before": {"eV_against_the_top_on_the_structures_mesh": -0.43, "parting_N1–H3_Å": 1.03, "bonded": "N to 1 Mo (×2)"}, "top": {"eV_against_the_top_on_the_structures_mesh": 0.0, "parting_N1–H3_Å": 1.28, "bonded": "N to 2 Mo; H to 1 Mo; N to 1 Mo"}, "after": {"eV_against_the_top_on_the_structures_mesh": -1.75, "parting_N1–H3_Å": 2.86, "bonded": "N to 2 Mo; H to 3 Mo; N to 1 Mo"}}, "at_the_top": {"bonds_to_the_slab_Å": {"N1–Mo(s)": [2.23, 2.45], "H3–Mo(s)": [1.89], "N4–Mo(s)": [2.29]}, "own_bonds_Å": {"N1–H2": 1.03, "N1–H3": 1.28, "N1–N4": 1.46, "N4–H5": 1.03, "N4–H6": 1.02}, "bader_charge_e": -0.28, "bader_charges_e": {"N1": -0.73, "H2": 0.35, "H3": 0.08, "N4": -0.74, "H5": 0.35, "H6": 0.41}, "work_function_eV": {"the_layer_alone": 3.34, "with_it": 3.16}, "wavenumbers_cm-1": "1140i 182 195 257 332 415 516 784 873 974 1032 1223 1257 1517 1595 3205 3213 3379", "to_the_nearest_spectators_Å": ["H6–H(l) 1.79", "H2–H(l) 2.24", "H3–H(l) 2.32"], "structure_Å": "N1 0.00 0.00 1.72; H2 -0.06 0.60 2.56; H3 1.25 -0.27 1.55; N4 -0.32 -1.39 2.02; H5 0.34 -1.79 2.70; H6 -1.28 -1.41 2.39; Mo(s) -1.22 0.50 -0.09; Mo(s) 1.49 0.43 -0.18; Mo(s) -0.27 -2.16 -0.14; H(l) -2.32 -1.50 3.84; H(l) 1.52 2.13 2.97; H(l) 3.07 -1.36 2.48"}}, "notes": ["Some of the clean face's values are from a cell of another width."], "doubts": ["The barrier to getting through the layer from the gas has no estimate here, and may be what limits this step."], "run_times": ["a search for a fragment's layers with the learned potential PET-MAD (244 atoms): 8,285 s on 16 vCPUs (AMD EPYC).", "anneals by molecular dynamics, and relaxations with a learned potential, and not DFT (164 atoms): 132 s on one shared H100.", "relaxations with a learned potential, and not DFT (164 atoms): 2 s on one shared H100.", "rev-vdW-DF2 relaxation of a slab in our DFT code, 4 runs (164 atoms): 325 to 925 s each on 16 vCPUs (AMD EPYC).", "a run of our DFT code that needed more memory, 2 runs (164 to 170 atoms): 347 to 633 s each on 16 vCPUs (AMD EPYC, Intel Xeon).", "rev-vdW-DF2 single point on a slab in our DFT code, with a search for lower electronic states, 2 runs (164 to 170 atoms): 299 to 324 s each on 32 vCPUs (AMD EPYC).", "a search for a fragment's poses with the learned potential PET-MAD (106 atoms): 119 s on 16 vCPUs (AMD EPYC).", "a search for a step's saddles with the learned potential PET-MAD, 2 runs (106 to 170 atoms): 512 to 1,703 s each on 16 vCPUs (AMD EPYC).", "a search for a fragment's poses among spectators with the learned potential PET-MAD (170 atoms): 648 s on 16 vCPUs (AMD EPYC).", "rev-vdW-DF2 search for a saddle and its ends in our DFT code, with the learned potential PET-MAD choosing the steps (170 atoms): 1,889 s on 16 vCPUs (Intel Xeon).", "rev-vdW-DF2 single point on a slab in our DFT code, with a search for lower electronic states, 2 runs (164 atoms): 218 to 1,869 s each on 16 vCPUs (Intel Xeon).", "r²SCAN+rVV10 single point on a slab in our DFT code, with a search for lower electronic states, 2 runs (164 to 170 atoms): 633 to 663 s each on 16 vCPUs (AMD EPYC, Intel Xeon).", "optB88-vdW single point on a slab in our DFT code, with a search for lower electronic states, 2 runs (164 to 170 atoms): 138 to 273 s each on 16 vCPUs (AMD EPYC, Intel Xeon).", "RPBE single point on a slab in our DFT code, with a search for lower electronic states, 2 runs (164 to 170 atoms): 206 to 348 s each on 16 vCPUs (Intel Xeon).", "rev-vdW-DF2 force constants of an adsorbate by finite differences in our DFT code (170 atoms): 4,473 s on 16 vCPUs (Intel Xeon)."]}